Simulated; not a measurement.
{"formula": "La4RhPd3", "space_group": "Pmm2", "property": "relaxed structure and formation energy", "method": {"name": "r²SCAN", "program": "dft", "known_error": "On alloys and other crystals with few anions or none in our tests, it missed measured formation enthalpies by 0.05 eV per atom and volumes by 1.5% on average. Its competing phases and elements may have used any of our builds. Put on one zero, their energies agreed within 0.13 meV per atom in nine of ten, but about one magnetic run in fifty ended in another state."}, "notes": ["A learned potential took the relaxation's first steps, and DFT finished it. No distortion of lower symmetry was looked for, except any that an order of spins or orbitals brings, so the crystal may be unstable against one.", "The hull is built from a list of measured and predicted phases of these elements, in the same method. Most of those were relaxed by a learned potential and then loosely by DFT, which in a few left the potential's cell as it was.", "In our tests the cohesive energies of 22 transition metals missed by 0.4 eV per atom on average, and a compound carries its elements' errors in proportion.", "The states at the Fermi level are averaged over about 0.1 eV.", "A label such as La1 counts that element's sites, in the structure's order.", "The formation energy is relative to double hcp La, fcc Rh and fcc Pd (ferromagnetic in r²SCAN, unlike the real metal; the moments lower that metal by about 10 meV per Pd atom).", "Our list of phases has no other structure of this formula, so none was compared."], "structure": {"cell": {"a": 3.972, "b": 4.604, "c": 10.972}, "sites": [["La", "1a", 0, 0, 0], ["La", "1b", 0, 0.5, 0.2801], ["La", "1c", 0.5, 0, 0.5213], ["La", "1d", 0.5, 0.5, 0.7847], ["Rh", "1a", 0, 0, 0.7481], ["Pd", "1b", 0, 0.5, 0.5618], ["Pd", "1c", 0.5, 0, 0.2343], ["Pd", "1d", 0.5, 0.5, 0.0629]], "relaxed_in": "r²SCAN", "before_relaxation": {"source": "a calculated one from the Alexandria database", "space_group": "Pmm2", "cell": {"a": 3.971, "b": 4.623, "c": 11.024}, "sites": [["La", "1a", 0, 0, 0], ["La", "1b", 0, 0.5, 0.2789], ["La", "1c", 0.5, 0, 0.519], ["La", "1d", 0.5, 0.5, 0.7818], ["Rh", "1a", 0, 0, 0.744], ["Pd", "1b", 0, 0.5, 0.5585], ["Pd", "1c", 0.5, 0, 0.2336], ["Pd", "1d", 0.5, 0.5, 0.0607]]}}, "values": {"formation_energy_eV_per_atom": -0.837, "energy_above_hull_meV_per_atom": 3, "cohesive_energy_eV_per_atom": 5.02, "band_gap_eV": 0.0, "states_at_fermi_level_per_eV_per_atom": 0.64, "unenhanced_sommerfeld_coefficient_mJ_per_K2_per_mol_of_atoms": 1.51, "density_g_per_cm3": 8.09, "volume_Å3_per_atom": 25.08, "magnetic_order": "none", "dimensions_of_bonding": 3, "is_polar": true, "nearest_neighbours_Å": {"La–Rh": 2.76, "Pd–Pd": 2.97, "La–Pd": 3.05}, "neighbours": {"La1": "1 Rh at 2.76 Å, 6 Pd (4 at 3.12 and 2 at 3.25 Å) and 8 La (2 at 3.84, 4 at 3.85 and 2 at 3.97 Å)", "La2": "7 Pd (4 at 3.08, 1 at 3.09 and 2 at 3.10 Å) and 8 La (2 at 3.84, 2 at 3.97 and 4 at 4.03 Å)", "La3": "5 Pd (4 at 3.07 and 1 at 3.15 Å), 2 Rh at 3.18 Å and 8 La (2 at 3.69, 2 at 3.97 and 4 at 4.03 Å)", "La4": "3 Pd (1 at 3.05 and 2 at 3.15 Å), 4 Rh at 3.07 Å and 8 La (2 at 3.69, 4 at 3.85 and 2 at 3.97 Å)", "Rh": "7 La (1 at 2.76, 4 at 3.07 and 2 at 3.18 Å) and 2 Pd at 3.08 Å", "Pd1": "7 La (4 at 3.07, 1 at 3.09 and 2 at 3.15 Å) and 2 Rh at 3.08 Å", "Pd2 and Pd3": "2 Pd at 2.97 Å and 7 La at 3.05 to 3.25 Å"}, "shortest_distances_of_other_pairs_Å": {"Rh–Rh": 3.97}, "lowest_mixture_of_other_formulas": [{"formula": "LaPd", "space_group": "Cmcm", "share_of_atoms": 0.5, "formation_energy_eV_per_atom": -0.844, "structure_is_from": "the Materials Project"}, {"formula": "La2RhPd", "space_group": "C2/m", "share_of_atoms": 0.5, "formation_energy_eV_per_atom": -0.835, "structure_is_by_analogy": true}], "energy_above_that_mixture_meV_per_atom": 3}, "notes_on_the_results": {"notes": ["The relaxed crystal is itself among the listed phases, one from Alexandria.", "No lower state came from starting with parallel or opposed spins."]}, "run_times": {"relaxation_and_ground_state": ["The learned potential PET-MAD, first guess at the structure, which DFT may not use (8 atoms): 14 s on 4 vCPUs (AMD EPYC).", "r²SCAN single point, 13 runs (8 atoms): from 15 s (168 k-points, light settings) to 36 s (168 k-points, spin-polarised, light settings) on 4 vCPUs, summing to 6.4 min.", "r²SCAN relaxation, 2 runs (8 atoms): 24 s (192 k-points, 6 steps) and 27 s (432 k-points, 5 steps) on 16 vCPUs (AMD EPYC).", "r²SCAN single point with band energies (8 atoms, 240 k-points, bands at 225 k-points): 22 s on 16 vCPUs (AMD EPYC).", "Together these used 46 vCPU-minutes."]}}